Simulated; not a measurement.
{"step": "SiCl2F2* → SiCl2F* + F*", "face": "MnP-type RhSi(011)", "about": "Part of a network of reactions for the thermal atomic layer deposition of RhSi on itself. The slab was cut from the crystal at rev-vdW-DF2's lattice (a = 5.570, b = 3.107, c = 6.393 Å), and is 7.0 Å thick, with its lowest 50% of atoms held and Si outermost. In rev-vdW-DF2 it had the lowest surface energy of 38 endings of 9 low-index faces that aren't polar, each in its smallest cell, at chemical potentials midway between those of the film's equilibria with its two neighbouring solids. In rev-vdW-DF2's tests of this slab with Cl, CO and an adatom, a finer k-mesh than the energies' moved an energy of adsorption by up to 0.02 eV (1.2%), and more held layers by 0.05 eV (3.8%), where the percentages are of those energies' mean size. The film is taken to be this form of the crystal, though it may grow in another, or be amorphous.", "method": "Plane-wave PAW DFT in our DFT code. rev-vdW-DF2 made the structures and vibrations, from starts that learned potentials proposed, and r²SCAN+rVV10, optB88-vdW and RPBE are single points on those structures. optB88-vdW is close kin to rev-vdW-DF2, so their agreement shows little, and RPBE has no dispersion, so it binds large fragments too weakly. A star marks what is adsorbed. Each fragment is alone in its cell on a clean face, where a film that grows is crowded and rough. Energies are electronic, with no zero-point energy unless they say so. The slab is Rh48Si48, with its lowest 48 atoms held, in a cell of 1.58 nm² by 25 Å, with a dipole correction. Its k-mesh is 2×2 shifted for structures and 2×2 shifted for energies, which are extrapolated from a Gaussian smearing of 0.2 eV. Each energy had a search for lower electronic states. rev-vdW-DF2's also tested for a magnet, and the other methods have spin only where it found one. Wavenumbers are with the slab held still, so by the reduced mass the stretch of a bond to one of its atoms is too low, by up to about half where that atom is much the lighter. Reactants and products are each at their lowest found, and apart, from runs that aren't among those timed here. For a metal complex that any cycle doses, a whole silane, H2, O2, O3 and N2O, that is only among the forms in which it lands from the gas. Free molecules and solids were relaxed in rev-vdW-DF2 too, in cells and meshes of their own, and each method has one cutoff for them and the slab. Atoms count as bonded within 1.22 times the sum of their covalent radii plus 0.1 Å, and hollows of different stacking aren't told apart.", "search": "The learned potential PET-MAD began 18 scans and 40 guesses with the bonds half made, and refined the lowest, which it also tried at 24 other places. Another learned potential climbed from 32 copies of the lowest tops. DFT tried 4 of the lowest paths, and a lower one may exist. Moves between sites and conformers are taken to be faster than the step. One calculator jumped between all these structures, which is the likely cause of any warning on its trajectory's energy.", "known_errors": ["Against 15 barriers of small molecules on Ru, Rh, Ir and NiAl, derived from measurements (three are those of functionals that match molecular beams, one of them RPBE), the mean absolute error was 0.41 eV (46% of the mean size) in rev-vdW-DF2, 0.50 (55%) in r²SCAN+rVV10, 0.35 (39%) in optB88-vdW and 0.16 (18%) in RPBE. On average rev-vdW-DF2 put the 7 from the gas 0.56 eV (77%) too low, the 5 splittings on the surface 0.29 eV (31%) too low and the 3 recombinations 0.28 eV (22%) too high. In rev-vdW-DF2, 29 differences between them of over 0.2 eV (0.87 on average) were 58% off, and 86% had the right sign. So rev-vdW-DF2 missed our pass mark (0.2 eV and 25%, with differences under 50% off and 85% right in sign). RPBE met it. Trends between faces are barely tested. No measured case had a halogen, a precursor or a large ligand, or was on Mo or a silicide.", "A random 162 steps were searched again on PET-MAD alone, about three times as hard and from another seed. In rev-vdW-DF2 its top was over 0.1 eV lower (about 14% of a typical barrier) in 24, and that much higher in 11. Only 10 of the lower ones were converged saddles that lead to the products, and those were at most 0.5 eV lower.", "As a test of the program alone, VASP made r²SCAN+rVV10 single points on the same structures for 1099 steps of smaller fragments without spin. Its barriers differed from our DFT code's by a mean 0.004 eV (0.6% of their mean size), and by at most 0.03."], "outcome": "The top is a saddle that was converged on DFT's forces, with a negative curvature along its mode. DFT relaxations from its two sides gave the structures before and after it. Those could stop at 0.05 eV/Å, so either may be a shelf and no true minimum.", "top_above_the_reactants_eV": {"rev-vdW-DF2": 0.81, "r²SCAN+rVV10": 0.85, "optB88-vdW": 0.84, "RPBE": 1.0, "range": "0.19 eV, 22% of their mean size (0.04 eV without RPBE)"}, "top_above_the_free_molecule_eV": {"rev-vdW-DF2": 0.44, "r²SCAN+rVV10": 0.4, "optB88-vdW": 0.36, "RPBE": 1.23, "range": "0.87 eV, 143% of their mean size (0.08 eV without RPBE)", "signs": "agree"}, "reaction_energy_eV": {"rev-vdW-DF2": -1.1, "r²SCAN+rVV10": -1.15, "optB88-vdW": -1.06, "RPBE": -0.72, "range": "0.43 eV, 43% of their mean size (0.09 eV without RPBE)", "signs": "agree"}, "rates": {"about": "By transition-state theory, at kT/h over the highest in free energy of the top and the two sides, with no tunnelling, diffusion or count of equivalent paths. Where two fragments meet, a constant is per site, and is to be multiplied by both coverages. The adsorbate's atoms vibrate harmonically on a rigid slab, with imaginary modes and those under 50 cm⁻¹ raised to that, which understates the entropy of what is loosely bound.", "°C": [200, 300, 400], "forward": {"rev-vdW-DF2_zero_point_change_to_the_top_eV": -0.03, "rev-vdW-DF2_prefactor_over_the_top_at_300_°C_per_s": "1.0e+12", "log10_rate_constant_per_s": {"rev-vdW-DF2": [3.7, 5.2, 6.2], "r²SCAN+rVV10": [3.3, 4.8, 5.9], "optB88-vdW": [3.4, 4.9, 6.0], "RPBE": [1.7, 3.5, 4.8], "range": [2.0, 1.7, 1.4], "range_without_RPBE": [0.4, 0.4, 0.3]}}, "backward": {"rev-vdW-DF2_zero_point_change_to_the_top_eV": 0.0, "rev-vdW-DF2_prefactor_over_the_top_at_300_°C_per_s": "4.4e+12", "log10_rate_constant_per_s": {"rev-vdW-DF2": [-7.7, -4.1, -1.6], "r²SCAN+rVV10": [-8.6, -4.9, -2.3], "optB88-vdW": [-7.5, -4.0, -1.5], "RPBE": [-5.6, -2.4, -0.2], "range": [3.0, 2.5, 2.1], "range_without_RPBE": [1.1, 0.9, 0.8]}}, "from_the_gas": {"about": "Of an ideal gas that is trapped at every collision, and then either leaves or takes this step, on 15 sites a nm².", "collisions_per_site_and_s_at_10_Pa": [6900.0, 6300.0, 5800.0], "log10_chance_per_collision": {"rev-vdW-DF2": [-8.9, -8.0, -7.2], "r²SCAN+rVV10": [-8.6, -7.6, -7.0], "optB88-vdW": [-8.1, -7.3, -6.6], "RPBE": [-17.4, -15.0, -13.2], "range": [9.3, 7.7, 6.6], "range_without_RPBE": [0.8, 0.7, 0.6]}}}, "in_rev-vdW-DF2": {"apart": {"SiCl2F2*": "no bond to the slab", "F*": "F to 1 Si", "SiCl2F*": "Si to 2 Rh"}, "along_the_path": {"before": {"eV_against_the_top_on_the_structures_mesh": -0.7, "parting_Si2–F3_Å": 1.58, "bonded": "no bond to the slab"}, "top": {"eV_against_the_top_on_the_structures_mesh": 0.0, "parting_Si2–F3_Å": 1.69, "bonded": "F to 1 Si"}, "after": {"eV_against_the_top_on_the_structures_mesh": -2.43, "parting_Si2–F3_Å": 3.37, "bonded": "Si to 2 Rh; F to 1 Si; Cl to 1 Si"}}, "at_the_top": {"bonds_to_the_slab_Å": {"F3–Si(s)": [2.12]}, "own_bonds_Å": {"F1–Si2": 1.61, "Si2–F3": 1.69, "Si2–Cl4": 2.05, "Si2–Cl5": 2.04}, "bader_charge_e": -0.29, "bader_charges_e": {"F1": -0.89, "Si2": 2.94, "F3": -0.9, "Cl4": -0.72, "Cl5": -0.73}, "work_function_eV": {"clean": 4.84, "with_it": 4.98}, "largest_move_of_a_slab_atom_Å": 0.05, "wavenumbers_cm-1": "147i 10 27 37 41 120 144 206 233 268 303 428 556 581 846", "structure_Å": "F1 0.00 0.00 1.98; Si2 -1.22 -0.94 2.44; F3 -2.69 -1.65 1.98; Cl4 -2.00 0.19 3.95; Cl5 -0.27 -2.64 3.07; Si(s) -3.43 -1.61 -0.01"}}, "notes": ["SiCl2F2* is taken as it lands from the gas, with no full bond from its Si to the slab. A form with one may be much lower, and may be the one in which it lands on another face.", "Past the top further bonds part, to give SiClF* + Cl* + F*, so the path doesn't end at the equation's products, and any backward rate follows only from detailed balance.", "In RPBE the reactant lies above the free molecule at this structure, so that method's rates here mean little."], "run_times": ["a search for a fragment's poses with the learned potential PET-MAD (101 atoms): 439 s on 16 vCPUs (AMD EPYC).", "a search for a step's saddles with the learned potential PET-MAD (101 atoms): 1,713 s on 16 vCPUs (Intel Xeon).", "rev-vdW-DF2 search for a saddle and its ends in our DFT code, with the learned potential PET-MAD choosing the steps, 2 runs (101 atoms): 726 to 8,245 s each on 16 vCPUs (AMD EPYC, Intel Xeon).", "rev-vdW-DF2 relaxation of a slab in our DFT code (96 atoms): 34 s on 16 vCPUs (AMD EPYC).", "rev-vdW-DF2 single point on a slab in our DFT code, with a search for lower electronic states, 3 runs (96 to 101 atoms): 30 to 358 s each on 16 vCPUs (AMD EPYC, Intel Xeon).", "r²SCAN+rVV10 single point on a slab in our DFT code, with a search for lower electronic states, 2 runs (96 to 101 atoms): 138 to 193 s each on 16 vCPUs (AMD EPYC, Intel Xeon).", "optB88-vdW single point on a slab in our DFT code, with a search for lower electronic states, 2 runs (96 to 101 atoms): 26 to 37 s each on 16 vCPUs (AMD EPYC).", "RPBE single point on a slab in our DFT code, with a search for lower electronic states, 2 runs (96 to 101 atoms): 19 to 87 s each on 16 vCPUs (AMD EPYC, Intel Xeon).", "searches for saddles and their ends with a learned potential, and not DFT (101 atoms): 22 s on one shared H100.", "rev-vdW-DF2 force constants of an adsorbate by finite differences in our DFT code (101 atoms): 539 s on 16 vCPUs (AMD EPYC)."]}